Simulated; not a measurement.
{"formula": "YbNi4Ga", "space_group": "Cmmm", "property": "orbital make-up of the electronic states", "method": {"name": "r²SCAN, with Löwdin's projections of the states", "program": "our DFT code", "known_error": "In our tests on 61 crystals, our DFT code and VASP agreed within 0.05 eV on a centre and 1 point on a share nine times in ten, but another choice of orbitals often changes a share by 10 to 60% of itself, and typically moves a centre by 0.1 eV, or by 0.3 for an early metal's d and 0.7 for a metal's p."}, "notes": ["Our DFT code projects the states on free atoms' orbitals, made orthogonal by Löwdin's method, and our own script averages over energy, so counts and shares are approximate.", "A shell's centre is the mean energy of the middle 80% of its filled states, over all its element's atoms, and its marks are the means around their 10% and 90% points. Its count includes its share of the bonds, so a formally empty shell has one too.", "Energies are from the Fermi level, and states are counted down to −12 eV, or −17 for Yb 5d, Ga 4s and Ga 4p. A shell may have gaps between its marks, so its centre is a mean and needn't be a level. Weight in a distant band can pull a mark far out, and the centre too.", "Densities of states are of both spins, and are converged to about 5%, except beside narrow peaks and in dips. Those at the Fermi level are averaged over about 0.1 eV, so beside a steep edge they take in its tail.", "The rest of the states lies in shells that aren't named, such as most elements' outer s, or in no orbital, as between the atoms. Most metals' empty p shells aren't projected on, so their neighbours' counts and shares take in part of that weight.", "The d shell of Yb is wide enough to take in part of the neighbours' states, so its weight in the filled states and at the Fermi level can be too high.", "These states are calculated without spin–orbit coupling, which would split Yb 4f.", "The remaining notes are on the crystal's structure and ground state.", "One compound that might be among its lowest competing phases, Yb₂Ni₅Ga₅ (structure by analogy, space group Pm, with 36 atoms in its primitive cell), went uncalculated, so the energy above the hull may be too low.", "r²SCAN binds trivalent Yb too weakly, by about 0.6 eV for each Yb atom beyond its usual error, and divalent YbCl₂ by 0.4, in our tests against measurement. It also puts Yb's filled 4f levels too high, which narrows the gap of a compound of divalent Yb or closes it.", "r²SCAN can give a metal moments that are too large, or that the real one lacks, and can choose the wrong order."], "structure": {"cell": {"a": 4.925, "b": 8.418, "c": 3.955}, "sites": [["Yb", "2a", 0, 0, 0], ["Ni", "4f", 0.25, 0.25, 0.5], ["Ni", "4i", 0, 0.3291, 0], ["Ga", "2c", 0.5, 0, 0.5]], "relaxed_in": "r²SCAN", "starting_structure": "a guess, made by putting other elements into another crystal's structure, and relaxing or resizing it with learned potentials"}, "values": {"filled_shells": {"Yb 5d": {"electrons_per_atom": 2.2, "centre_eV": -3.31, "lower_mark_eV": -7.4, "upper_mark_eV": -0.8}, "Yb 4f": {"electrons_per_atom": 13.5, "centre_eV": -0.93, "lower_mark_eV": -1.5, "upper_mark_eV": -0.4}, "Ni 3d": {"electrons_per_atom": 8.9, "centre_eV": -1.8, "lower_mark_eV": -3.3, "upper_mark_eV": -0.6}, "Ga 4s": {"electrons_per_atom": 1.2, "centre_eV": -7.46, "lower_mark_eV": -9.0, "upper_mark_eV": -3.2}, "Ga 4p": {"electrons_per_atom": 2.5, "centre_eV": -3.61, "lower_mark_eV": -5.8, "upper_mark_eV": -1.2}}, "states_at_the_fermi_level_per_eV_per_atom": 1.18, "mean_states_per_eV_per_atom_in_ranges_from_the_fermi_level": {"−1.5 to 0 eV": 3.14, "−0.3 to 0 eV": 1.07, "0 to 0.3 eV": 0.65, "0 to 1.5 eV": 0.56}, "shares_at_the_fermi_level_percent": {"Yb 4f": 53, "Ni 3d": 36, "Yb 5d": 3, "Ga 4p": 3, "Ga 4s": 1, "the rest": 5}, "states_at_the_fermi_level_per_eV_per_atom_of_its_element": {"Yb 5d": 0.25, "Yb 4f": 3.73, "Ni 3d": 0.64, "Ga 4s": 0.047, "Ga 4p": 0.18}}, "ground_state": {"method": "r²SCAN", "program": "our DFT code", "energy_above_hull_meV_per_atom": 0, "magnetic_order": "antiferromagnetic"}, "notes_on_the_results": {"notes": ["Within 1.5 eV of the Fermi level the density of states, per eV and atom and averaged over about 0.1 eV, is highest (6.81) at −1.05 eV. It stays above half of that from −1.18 to −0.48 eV. Within 1.5 eV of the Fermi level it is lowest (0.47) at +0.25 eV."]}, "run_times": {"this_property": ["Our DFT code, r²SCAN single point with density of states (12 atoms, 288 k-points, 2,304-point k-mesh for the density of states, spin-polarised): 7.0 min on 16 vCPUs (AMD EPYC)."]}}